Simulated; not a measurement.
{"formula": "Sc2NbCu", "space_group": "P4/mmm", "property": "orbital make-up of the electronic states", "method": {"name": "r²SCAN, with Löwdin's projections of the states", "program": "our DFT code", "known_error": "In our tests on 61 crystals, our DFT code and VASP agreed within 0.05 eV on a centre and 1 point on a share nine times in ten, but another choice of orbitals often changes a share by 10 to 60% of itself, and typically moves a centre by 0.1 eV, or by 0.3 for an early metal's d and 0.7 for a metal's p."}, "notes": ["Our DFT code projects the states on free atoms' orbitals, made orthogonal by Löwdin's method, and our own script averages over energy, so counts and shares are approximate.", "A shell's centre is the mean energy of the middle 80% of its filled states, over all its element's atoms, and its marks are the means around their 10% and 90% points. Its count includes its share of the bonds, so a formally empty shell has one too.", "Energies are from the Fermi level, and states are counted down to −12 eV, or −17 for Sc 3d and Nb 4d. A shell may have gaps between its marks, so its centre is a mean and needn't be a level. Weight in a distant band can pull a mark far out, and the centre too.", "Densities of states are of both spins, and are converged to about 5%, except beside narrow peaks and in dips. Those at the Fermi level are averaged over about 0.1 eV, so beside a steep edge they take in its tail.", "The rest of the states lies in shells that aren't named, such as most elements' outer s, or in no orbital, as between the atoms. Most metals' empty p shells aren't projected on, so their neighbours' counts and shares take in part of that weight.", "The d shell of Sc is wide enough to take in part of the neighbours' states, so its weight in the filled states and at the Fermi level can be too high."], "values": {"filled_shells": {"Sc 3d": {"electrons_per_atom": 1.9, "centre_eV": -1.55, "lower_mark_eV": -3.7, "upper_mark_eV": -0.3}, "Nb 4d": {"electrons_per_atom": 4.4, "centre_eV": -1.35, "lower_mark_eV": -2.6, "upper_mark_eV": -0.4}, "Cu 3d": {"electrons_per_atom": 9.7, "centre_eV": -3.37, "lower_mark_eV": -3.8, "upper_mark_eV": -2.7}}, "states_at_the_fermi_level_per_eV_per_atom": 0.77, "mean_states_per_eV_per_atom_in_ranges_from_the_fermi_level": {"−1.5 to 0 eV": 0.92, "−0.3 to 0 eV": 0.82, "0 to 0.3 eV": 0.76, "0 to 1.5 eV": 1.05}, "shares_at_the_fermi_level_percent": {"Sc 3d": 46, "Nb 4d": 31, "Cu 3d": 2, "the rest": 21}, "states_at_the_fermi_level_per_eV_per_atom_of_its_element": {"Sc 3d": 0.71, "Nb 4d": 0.94, "Cu 3d": 0.076}}, "structure": {"cell": {"a": 3.085, "c": 7.845}, "sites": [["Sc", "2g", 0, 0, 0.2776], ["Nb", "1c", 0.5, 0.5, 0], ["Cu", "1d", 0.5, 0.5, 0.5]], "relaxed_in": "r²SCAN", "starting_structure": "a calculated one from the Alexandria database"}, "ground_state": {"method": "r²SCAN", "program": "our DFT code", "energy_above_hull_meV_per_atom": 114, "magnetic_order": "none"}, "notes_on_the_results": {"notes": ["Within 1.5 eV of the Fermi level the density of states, per eV and atom and averaged over about 0.1 eV, is highest (1.55) at +1.05 eV. Within 1.5 eV of the Fermi level it is lowest (0.71) at −1.40 eV."]}, "run_times": {"this_property": ["Our DFT code, r²SCAN single point with density of states (4 atoms, 720 k-points, 3,969-point k-mesh for the density of states): 18 s on 4 vCPUs (AMD EPYC)."]}}